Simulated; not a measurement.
{"formula": "Ba2WO3F4", "space_group": "Cc", "property": "vacancy", "of": {"defect": "O vacancy", "site": ["O", "4a", 0.3674, 0.0607, 0.7919], "charge": 0}, "method": {"name": "r²SCAN supercell, relaxed in a fixed cell", "program": "dft", "known_error": "In 25 pure metals the vacancy's energy was 0.3 eV from the measured one on average and up to 1.1 eV off, and O's in twelve oxides 0.8 eV and up to 1.9; no alloy or metallic compound was checked, and of magnetic compounds only two oxides, whose O vacancies were 0.3 and 0.9 eV too high."}, "notes": ["It is in a supercell of 80 atoms that repeats every 11.5 Å.", "In the compound the chemical potential of O is at most its element's, and wherever it is lower, the vacancy costs less by as much.", "Only the neutral defect was calculated, though in a crystal with a gap a charged one may cost less.", "An element's sites are numbered in the order in which the structure lists them.", "The values leave out spin–orbit coupling.", "The remaining notes are on the crystal's structure and ground state.", "In a wide-gap oxide of Ti, V, Nb, Ta, Mo or W, the gap in r²SCAN is typically 0 to 15% below the measured edge of absorption, by our tests.", "With spin–orbit coupling a gap in r²SCAN is usually too narrow, so it needn't be nearer the real one than the gap without."], "values": {"formation_energy_with_its_atom_put_in_its_element_eV": 5.33, "the_same_with_no_atom_moved_eV": 5.95, "element_as": "O₂ molecules", "change_of_net_moment_muB": 0.0}, "structure": {"cell": {"a": 11.481, "b": 9.438, "c": 7.186, "beta": 126.06}, "sites": [["Ba", "4a", 0, 0.1181, 0], ["Ba", "4a", 0.2076, 0.3246, 0.6716], ["W", "4a", 0.3827, 0.031, 0.5483], ["O", "4a", 0.0583, 0.4077, 0.1783], ["O", "4a", 0.2833, 0.1835, 0.3929], ["O", "4a", 0.3674, 0.0607, 0.7919], ["F", "4a", 0.0022, 0.1507, 0.3785], ["F", "4a", 0.1886, 0.0834, 0.893], ["F", "4a", 0.32, 0.4628, 0.0567], ["F", "4a", 0.4619, 0.1664, 0.1905]], "relaxed_in": "r²SCAN", "starting_structure": "a calculated one from the Materials Project"}, "ground_state": {"method": "r²SCAN", "program": "dft", "energy_above_hull_meV_per_atom": 0, "magnetic_order": "none"}, "notes_on_the_results": {"notes": ["Of the sites that DFT relaxed, the cheapest is O3.", "Relaxing moves the nearest atoms: 2 W by 0.15 Å inwards on average. The only distance that shortens by 0.4 Å or more, to under 3.6 Å, is O–O, from 3.99 to 3.38 Å.", "The crystal's gap in r²SCAN is 4.24 eV, and the vacancy leaves 2.0 electrons in it, about 2.5 eV above the valence band.", "A learned potential (PET-OMat) gave DFT its first guesses, and looked for other minima only at other sites. From the undistorted crystal, DFT reached the same energy. Also relaxed: O1, 0.16 eV higher (its largest move is O's 0.52 Å, its shortest new contact is Ba–O at 2.91 Å and its highest filled level lies about 3.4 eV above the valence band); O2, 0.37 eV higher (its largest move is F's 0.53 Å, its shortest new contact is Ba–F at 2.96 Å and its highest filled level lies about 3.4 eV above the valence band)."]}, "run_times": {"this_property": ["The learned potential PET-OMat, relaxations of a supercell with a vacancy (79 atoms, 3 defect positions): 2.1 min on 16 vCPUs (AMD EPYC).", "r²SCAN relaxation in a fixed cell, 7 runs (4 k-points): from 20 s (80 atoms, 6 steps) to 53 s (79 atoms, 9 steps) on 16 vCPUs (AMD EPYC), summing to 4.1 min.", "r²SCAN single point, 16 runs (79 atoms): from 14 s (4 k-points) to 66 s (4 k-points, spin-polarised) on 16 vCPUs (AMD EPYC), summing to 10 min.", "r²SCAN single point, 2 runs (20 atoms): 15 s (16 k-points) and 27 s (4×4×4 k-mesh) on 4 vCPUs (AMD EPYC).", "Together these used 4.4 vCPU-hours.", "Its runs, timed or not, include those on the perfect crystal, but not any shared ones behind its element's energy."]}}